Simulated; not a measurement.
{"formula": "Sr3Ga3Ge2NbO14", "space_group": "P321", "property": "shifts of the vibrations at Γ with pressure", "method": {"name": "harmonic modes at Γ, from force constants by perturbation theory in r²SCAN, in cells with 2% less and more volume, with the shape and atoms relaxed", "program": "The DFT code, with our own scripts for the modes and their slopes", "known_error": "In our tests on 14 insulators without moments, half of 62 measured slopes, all under 10 cm⁻¹ per GPa, were met within 0.4, and nine in ten within 1.1."}, "notes": ["A Grüneisen parameter is −d ln ν/d ln V, and a slope is that times the frequency over the bulk modulus, both at zero pressure and 0 K.", "In our tests, two codes' Grüneisen parameters differed by up to 0.15 for lines above 170 cm⁻¹, and mostly by up to 0.4 for those from 90 to 150, and none under 90 was compared. For a line near 90 cm⁻¹ that pressure softens fast, they were −5.9 and −4.4.", "Polar modes are taken at their transverse frequencies.", "The remaining notes are on the crystal's structure and ground state.", "In a wide-gap oxide of Ti, V, Nb, Ta, Mo or W, the gap in r²SCAN is typically 0 to 15% below the measured edge of absorption, by our tests."], "structure": {"cell": {"a": 8.39, "c": 5.12}, "sites": [["Sr", "3e", 0.4247, 0, 0], ["Ga", "3f", 0.7519, 0, 0.5], ["Ge", "2d", "1/3", "2/3", 0.4686], ["Nb", "1a", 0, 0, 0], ["O", "2d", "1/3", "2/3", 0.8034], ["O", "6g", 0.0897, 0.2183, 0.7666], ["O", "6g", 0.1587, 0.6951, 0.3201]], "relaxed_in": "r²SCAN", "starting_structure": "a calculated one from the Materials Cloud three-dimensional crystals database, as copied in the data set Massive Atomic Diversity"}, "values": {"highest_mode_slope_cm-1_per_GPa": 4.8, "highest_mode_gruneisen_parameter": 0.58, "least_gruneisen_parameter_of_modes_from_50_cm-1": -1.0, "modes": [{"frequency_cm-1": 59, "symmetry": "A2", "allowed_in": "infrared", "gruneisen_parameter": 3.2, "slope_cm-1_per_GPa": 1.9, "kinetic_energy_and_motion": "O 67%, Sr 24%"}, {"frequency_cm-1": 99, "symmetry": "E", "allowed_in": "Raman and infrared", "gruneisen_parameter": 1.4, "slope_cm-1_per_GPa": 1.4, "kinetic_energy_and_motion": "Sr 64%"}, {"frequency_cm-1": 105, "symmetry": "A2", "allowed_in": "infrared", "gruneisen_parameter": -1.0, "slope_cm-1_per_GPa": -1.0, "kinetic_energy_and_motion": "O 47%, Nb 21%"}, {"frequency_cm-1": 106, "symmetry": "E", "allowed_in": "Raman and infrared", "gruneisen_parameter": 0.0, "slope_cm-1_per_GPa": 0.0, "kinetic_energy_and_motion": "Ga 35%, Sr 23%, O 15%"}, {"frequency_cm-1": 119, "symmetry": "E", "allowed_in": "Raman and infrared", "gruneisen_parameter": 1.3, "slope_cm-1_per_GPa": 1.6, "kinetic_energy_and_motion": "Sr 81%"}, {"frequency_cm-1": 124, "symmetry": "A1", "allowed_in": "Raman", "gruneisen_parameter": 1.3, "slope_cm-1_per_GPa": 1.6, "kinetic_energy_and_motion": "Sr 73%"}, {"frequency_cm-1": 127, "symmetry": "E", "allowed_in": "Raman and infrared", "gruneisen_parameter": 1.3, "slope_cm-1_per_GPa": 1.6, "kinetic_energy_and_motion": "Sr 32%, Ge 26%, O 23%"}, {"frequency_cm-1": 133, "symmetry": "A2", "allowed_in": "infrared", "gruneisen_parameter": 1.8, "slope_cm-1_per_GPa": 2.3, "kinetic_energy_and_motion": "Sr 73%, Ga 16%"}, {"frequency_cm-1": 147, "symmetry": "A2", "allowed_in": "infrared", "gruneisen_parameter": -0.9, "slope_cm-1_per_GPa": -1.4, "kinetic_energy_and_motion": "O 46%, Ga 25%, Sr 18%"}, {"frequency_cm-1": 164, "symmetry": "A1", "allowed_in": "Raman", "gruneisen_parameter": 0.9, "slope_cm-1_per_GPa": 1.5, "kinetic_energy_and_motion": "Ge 58%, O 33%"}, {"frequency_cm-1": 167, "symmetry": "E", "allowed_in": "Raman and infrared", "gruneisen_parameter": 0.6, "slope_cm-1_per_GPa": 0.9, "kinetic_energy_and_motion": "O 50%, Ga 17%, Nb 15%"}, {"frequency_cm-1": 173, "symmetry": "E", "allowed_in": "Raman and infrared", "gruneisen_parameter": 1.26, "slope_cm-1_per_GPa": 2.2, "kinetic_energy_and_motion": "O 44%, Sr 31%"}, {"frequency_cm-1": 188, "symmetry": "E", "allowed_in": "Raman and infrared", "gruneisen_parameter": 2.05, "slope_cm-1_per_GPa": 3.9, "kinetic_energy_and_motion": "O 44%, Sr 23%"}, {"frequency_cm-1": 191, "symmetry": "A1", "allowed_in": "Raman", "gruneisen_parameter": 1.65, "slope_cm-1_per_GPa": 3.2, "kinetic_energy_and_motion": "Ga 45%, O 33%, Sr 20%"}, {"frequency_cm-1": 203, "symmetry": "A2", "allowed_in": "infrared", "gruneisen_parameter": 0.94, "slope_cm-1_per_GPa": 1.9, "kinetic_energy_and_motion": "Ge 34%, Ga 32%, Sr 18%"}, {"frequency_cm-1": 216, "symmetry": "E", "allowed_in": "Raman and infrared", "gruneisen_parameter": 0.97, "slope_cm-1_per_GPa": 2.1, "kinetic_energy_and_motion": "Ga 57%, O 32%"}, {"frequency_cm-1": 228, "symmetry": "A1", "allowed_in": "Raman", "gruneisen_parameter": 0.46, "slope_cm-1_per_GPa": 1.1, "kinetic_energy_and_motion": "O 95%"}, {"frequency_cm-1": 243, "symmetry": "E", "allowed_in": "Raman and infrared", "gruneisen_parameter": 0.64, "slope_cm-1_per_GPa": 1.6, "kinetic_energy_and_motion": "O 79%, Ga 18%"}, {"frequency_cm-1": 244, "symmetry": "A2", "allowed_in": "infrared", "gruneisen_parameter": 1.54, "slope_cm-1_per_GPa": 3.8, "kinetic_energy_and_motion": "O 43%, Ga 30%, Sr 23%"}, {"frequency_cm-1": 269, "symmetry": "E", "allowed_in": "Raman and infrared", "gruneisen_parameter": 0.89, "slope_cm-1_per_GPa": 2.4, "kinetic_energy_and_motion": "O 76%, Ga 16%"}, {"frequency_cm-1": 289, "symmetry": "E", "allowed_in": "Raman and infrared", "gruneisen_parameter": 0.9, "slope_cm-1_per_GPa": 2.6, "kinetic_energy_and_motion": "O 81%"}, {"frequency_cm-1": 295, "symmetry": "E", "allowed_in": "Raman and infrared", "gruneisen_parameter": -0.24, "slope_cm-1_per_GPa": -0.7, "kinetic_energy_and_motion": "O 58%, Nb 22%"}, {"frequency_cm-1": 309, "symmetry": "A2", "allowed_in": "infrared", "gruneisen_parameter": 0.61, "slope_cm-1_per_GPa": 1.9, "kinetic_energy_and_motion": "Nb 50%, O 24%, Ga 22%"}, {"frequency_cm-1": 332, "symmetry": "E", "allowed_in": "Raman and infrared", "gruneisen_parameter": 0.45, "slope_cm-1_per_GPa": 1.5, "kinetic_energy_and_motion": "O 75%, Ge 20%"}, {"frequency_cm-1": 339, "symmetry": "A1", "allowed_in": "Raman", "gruneisen_parameter": 0.32, "slope_cm-1_per_GPa": 1.1, "kinetic_energy_and_motion": "O 72%, Ga 26%"}, {"frequency_cm-1": 366, "symmetry": "E", "allowed_in": "Raman and infrared", "gruneisen_parameter": 0.61, "slope_cm-1_per_GPa": 2.2, "kinetic_energy_and_motion": "O 84%"}, {"frequency_cm-1": 440, "symmetry": "E", "allowed_in": "Raman and infrared", "gruneisen_parameter": 1.4, "slope_cm-1_per_GPa": 6.2, "kinetic_energy_and_motion": "O 92%"}, {"frequency_cm-1": 481, "symmetry": "E", "allowed_in": "Raman and infrared", "gruneisen_parameter": 1.12, "slope_cm-1_per_GPa": 5.4, "kinetic_energy_and_motion": "O 80%"}, {"frequency_cm-1": 486, "symmetry": "A2", "allowed_in": "infrared", "gruneisen_parameter": 1.07, "slope_cm-1_per_GPa": 5.2, "kinetic_energy_and_motion": "O 86%"}, {"frequency_cm-1": 498, "symmetry": "E", "allowed_in": "Raman and infrared", "gruneisen_parameter": 1.11, "slope_cm-1_per_GPa": 5.5, "kinetic_energy_and_motion": "O 80%"}, {"frequency_cm-1": 520, "symmetry": "A1", "allowed_in": "Raman", "gruneisen_parameter": 0.84, "slope_cm-1_per_GPa": 4.4, "kinetic_energy_and_motion": "O 81%"}, {"frequency_cm-1": 535, "symmetry": "A2", "allowed_in": "infrared", "gruneisen_parameter": 0.96, "slope_cm-1_per_GPa": 5.1, "kinetic_energy_and_motion": "O 73%, Ga 15%"}, {"frequency_cm-1": 547, "symmetry": "E", "allowed_in": "Raman and infrared", "gruneisen_parameter": 1.08, "slope_cm-1_per_GPa": 5.9, "kinetic_energy_and_motion": "O 79%"}, {"frequency_cm-1": 548, "symmetry": "A1", "allowed_in": "Raman", "gruneisen_parameter": 1.46, "slope_cm-1_per_GPa": 8.0, "kinetic_energy_and_motion": "O 99%"}, {"frequency_cm-1": 597, "symmetry": "A2", "allowed_in": "infrared", "gruneisen_parameter": 1.06, "slope_cm-1_per_GPa": 6.3, "kinetic_energy_and_motion": "O 86%; stretches Ga–O"}, {"frequency_cm-1": 620, "symmetry": "E", "allowed_in": "Raman and infrared", "gruneisen_parameter": 0.6, "slope_cm-1_per_GPa": 3.7, "kinetic_energy_and_motion": "O 94%; stretches Ga–O"}, {"frequency_cm-1": 666, "symmetry": "E", "allowed_in": "Raman and infrared", "gruneisen_parameter": 0.97, "slope_cm-1_per_GPa": 6.5, "kinetic_energy_and_motion": "O 90%; stretches Ga–O"}, {"frequency_cm-1": 733, "symmetry": "E", "allowed_in": "Raman and infrared", "gruneisen_parameter": 0.67, "slope_cm-1_per_GPa": 4.9, "kinetic_energy_and_motion": "O 89%; stretches Ge–O"}, {"frequency_cm-1": 775, "symmetry": "A1", "allowed_in": "Raman", "gruneisen_parameter": 0.41, "slope_cm-1_per_GPa": 3.1, "kinetic_energy_and_motion": "O 97%; stretches Ga–O"}, {"frequency_cm-1": 788, "symmetry": "A2", "allowed_in": "infrared", "gruneisen_parameter": 0.39, "slope_cm-1_per_GPa": 3.0, "kinetic_energy_and_motion": "O 86%; stretches Ge–O"}, {"frequency_cm-1": 791, "symmetry": "A1", "allowed_in": "Raman", "gruneisen_parameter": 0.39, "slope_cm-1_per_GPa": 3.1, "kinetic_energy_and_motion": "O 89%; stretches Ge–O"}, {"frequency_cm-1": 793, "symmetry": "E", "allowed_in": "Raman and infrared", "gruneisen_parameter": 0.5, "slope_cm-1_per_GPa": 3.9, "kinetic_energy_and_motion": "O 90%; stretches Ge–O and Ga–O"}, {"frequency_cm-1": 819, "symmetry": "A2", "allowed_in": "infrared", "gruneisen_parameter": 0.6, "slope_cm-1_per_GPa": 4.9, "kinetic_energy_and_motion": "O 93%; stretches Ge–O and Ga–O"}, {"frequency_cm-1": 829, "symmetry": "A1", "allowed_in": "Raman", "gruneisen_parameter": 0.58, "slope_cm-1_per_GPa": 4.8, "kinetic_energy_and_motion": "O 93%; stretches Ge–O and Ga–O"}], "bulk_modulus_GPa": 100, "percent_change_of_axes_for_1_percent_of_volume": {"a": 0.39, "c": 0.22}}, "ground_state": {"method": "r²SCAN", "program": "dft", "energy_above_hull_meV_per_atom": 0, "magnetic_order": "none"}, "notes_on_the_results": {"notes": ["A separate calculation of its harmonic spectrum, by frozen waves, found no imaginary mode at its own wavevectors."]}, "run_times": {"this_property": ["r²SCAN relaxation in a fixed cell, 5 runs (23 atoms, 180 k-points): from 16 s (2 steps) to 34 s (5 steps) on 16 vCPUs (AMD EPYC), summing to 2.0 min.", "r²SCAN DFPT Γ-point phonons with their ground state, 3 runs (23 atoms, 36 k-points): 48 to 60 s each on 16 vCPUs (AMD EPYC), summing to 2.7 min.", "Together these used 75 vCPU-minutes."]}}